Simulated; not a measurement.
{"formula": "Cu2HgMnS4", "space_group": "I-42m", "property": "plasma frequency and Fermi velocity", "method": {"name": "r²SCAN", "program": "The DFT code and BoltzTraP2 26.3.1", "known_error": "In our tests on 28 metals, its plasma frequencies missed the measured ones by 13% in the median and were mostly too high, most of all in the magnets Fe and FeSn, at 1.7 and 2.6 times the measured."}, "notes": ["BoltzTraP2 interpolated the bands from 1586 irreducible k-points. The sums over the Fermi surface are at 300 K, without spin–orbit coupling. The plasma frequency is Drude's, unscreened. All electrons are taken to have one mean free path λ, which isn't calculated. Correlations that make electrons heavier are left out.", "These are the figures of the magnetic order that is given, and can change much with that order.", "The remaining notes are on the crystal's structure and ground state.", "Without a U, r²SCAN can turn an insulating sulfide or selenide with moments into a metal, as r²SCAN did GaV₄S₈ in our tests, though most such metals had no gap in HSE06 either.", "r²SCAN can give a metal moments that are too large, or that the real one lacks, and can choose the wrong order."], "values": {"plasma_frequency_eV": 2.27, "rms_fermi_velocity_1e5_m_per_s": 3.32, "resistivity_times_mean_free_path_1e-16_ohm_m2": 36.2, "lowest_plasma_frequency_eV": 2.16, "highest_plasma_frequency_eV": 2.47, "resistivity_times_mean_free_path_along_best_axis_1e-16_ohm_m2": 32.5, "resistivity_times_mean_free_path_along_worst_axis_1e-16_ohm_m2": 38.4, "spin_polarisation_of_current_percent": 100}, "structure": {"cell": {"a": 5.426, "c": 10.763}, "sites": [["Cu", "4d", 0, 0.5, 0.25], ["Hg", "2a", 0, 0, 0], ["Mn", "2b", 0, 0, 0.5], ["S", "8i", 0.2284, 0.2284, 0.3624]], "relaxed_in": "r²SCAN", "starting_structure": "a calculated one from the Alexandria database"}, "ground_state": {"method": "r²SCAN", "program": "dft", "energy_above_hull_meV_per_atom": 33, "magnetic_order": "ferrimagnetic"}, "notes_on_the_results": {"notes": ["The plasma frequency is 2.16 eV in the ab plane and 2.47 along c, with a root mean square of 2.27.", "The resistivity times λ is 38.4 × 10⁻¹⁶ Ω m² in the ab plane and 32.5 along c, with a harmonic mean of 36.2.", "The mean plasma frequency is 2.27 eV for the majority spin and 0.00 eV for the minority spin, which add in squares. In these sums the two spins have 0.35 and 0.00 states per eV and atom. With one relaxation time, the current's spin polarisation is 100%, in favour of the majority spin."]}, "run_times": {"this_property": ["r²SCAN single point with band energies, 9 runs (8 atoms, 600 k-points, spin-polarised): from 26 s (bands at 86 k-points) to 77 s (bands at 320 k-points) on 16 vCPUs, summing to 6.9 min.", "BoltzTraP2, band interpolation and Boltzmann transport, 4 runs (8 atoms, 9 bands): from 4 s (86 irreducible k-points) to 13 s (1,586 irreducible k-points) on 4 vCPUs (Intel Xeon), summing to 26 s.", "Together these used 1.9 vCPU-hours."]}}